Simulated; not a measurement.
{"material": "amorphous Si₃₉Te₆₁", "family": "selector and phase-change alloys", "design": {"base": "Te", "second": "Si", "second_percent": 39, "third": null, "third_percent": 0, "fourth": null, "fourth_percent": 0}, "nominal_atomic_percent": {"Si": 39.0, "Te": 61.0}, "method": "One cell of this glass, which learned potentials quenched from the melt and DFT then relaxed. One cell's values scatter about the glass's. The melts were cooled under a load, which was chosen to bring six trial glasses near their measured densities. So fast a quench leaves more disorder than a real glass has, and the composition may really crystallise or unmix. VASP then calculated the cells in r²SCAN+rVV10 at one k-point, without spin. A cell counts as relaxed if no force is over 0.15 eV/Å. A learned potential proposes how the ions follow a strain or a field, and directions in which it slides are pinned. That can leave one cell's modulus a fifth too high. The moduli are Voigt's averages, an upper bound. Neighbours are counted within 0.4 Å of the sum of their covalent radii but not across four-membered rings, and their means are over the atoms. The mean bond length averages each kind of bond's median. The formation energy is from the elements' crystals and molecules, whose runs had their own cutoff and k-meshes, with no correction. The electrons' responses are plain r²SCAN's. The spectrum is of independent electrons on a finer mesh, with the empty bands raised by HSE06's shift. Tauc's line is fitted where α is 100,000 to 400,000 per cm. The index is at 1550 nm, from that spectrum alone. The index leaves out the defects' absorption, below the Tauc gap or under 0.25 eV in r²SCAN. A nearly gapless cell's index can be a fifth from the others'.", "check_against_measurements": {"summary": "Against measurements on chalcogenide films and glasses, this method's mean error, and its root-mean-square error in a change, were: density 3% low and 4% (32 cases, and 1 with no value); Young's modulus 14% low and 20% (32 cases); index 7% high and 11% (18 cases); dielectric constant κ 4% high and 24% (8 cases, and 2 with no value); Tauc gap 22% low and 29% (27 cases). Over amorphous materials of all sorts, they were 1% high and 2% for 50 bond lengths, and 1% high and 13% for 53 coordination numbers. Between like materials the Tauc gap did no better than predicting no change. There were too few cases to judge dielectric constant κ. No formation energy or thermal conductivity was compared.", "properties": {"density": {"bar": "met", "least_change_taken_as_resolved": "10%"}, "Young's modulus": {"bar": "missed, with an error in a change of 20%, against a bar of 13% and 44% for predicting no change", "least_change_taken_as_resolved": "22%"}, "refractive index": {"bar": "missed, with an error in a change of 11%, against a bar of 3.5% and 22% for predicting no change", "least_change_taken_as_resolved": "13%"}, "mean bond length": {"bar": "missed, with an error in a change of 2.7% among films, against a bar of 2% and 22% for predicting no change", "least_change_taken_as_resolved": "4%"}, "mean coordination number": {"bar": "missed, with an error in a change of 13% (15% among films), against a bar of 10% and 69% for predicting no change", "least_change_taken_as_resolved": "17%"}}, "failed": {"Tauc gap, between like materials": "an error in a change of 29%, against a bar of 9% and 24% for predicting no change"}}, "atoms_in_the_cell": {"Si": 39, "Te": 61}, "density_g_per_cm3": 4.266, "youngs_modulus_gpa": 17.934, "mean_coordination": 2.78, "mean_bond_length_angstrom": 2.515, "formation_energy_ev_per_atom": 0.041, "static_dielectric_constant": 11.025, "refractive_index": 3.023, "tauc_gap_ev": 1.031, "bulk_modulus_gpa": 14.446, "shear_modulus_gpa": 6.934, "electronic_dielectric_constant": 8.381, "hse06_gap_between_levels_at_gamma_ev": 1.0, "failures": [], "structure_from_the_learned_potential": {"cubic_cell_side_angstrom": 15.111, "positions_angstrom": {"Si": [[0.761, 13.605, 10.919], [12.515, 8.28, 7.827], [5.967, 5.575, 11.604], [4.458, 7.372, 11.353], [4.493, 11.089, 1.758], [7.531, 2.493, 5.487], [1.284, 5.139, 12.018], [0.69, 1.438, 12.947], [12.01, 6.734, 4.513], [2.911, 3.726, 0.414], [2.828, 0.508, 8.352], [14.288, 6.155, 11.962], [10.259, 9.822, 14.353], [5.175, 8.594, 9.454], [6.51, 1.565, 14.858], [5.184, 3.518, 14.66], [6.845, 7.397, 8.288], [12.752, 9.776, 11.7], [0.167, 5.09, 2.65], [11.09, 1.589, 5.744], [4.543, 12.098, 8.427], [9.894, 14.668, 5.863], [0.919, 2.984, 11.158], [10.867, 7.336, 2.502], [13.628, 13.773, 11.723], [10.191, 5.864, 5.944], [13.041, 11.846, 12.941], [7.801, 12.103, 0.561], [10.857, 12.035, 13.866], [2.443, 11.078, 8.503], [10.517, 7.054, 8.008], [13.01, 5.299, 0.436], [12.972, 0.017, 3.633], [10.021, 14.803, 11.145], [13.386, 5.538, 9.918], [6.082, 13.571, 14.926], [8.14, 6.166, 4.788], [1.154, 2.158, 0.047], [3.144, 10.982, 5.066]], "Te": [[14.493, 6.759, 8.046], [1.493, 11.184, 10.842], [11.754, 9.387, 1.289], [4.646, 14.342, 9.534], [7.784, 0.159, 4.563], [14.742, 8.512, 12.665], [10.088, 13.169, 0.901], [9.1, 13.238, 7.787], [14.451, 7.139, 1.384], [1.11, 11.575, 6.428], [3.936, 8.619, 1.683], [12.462, 9.071, 5.431], [4.802, 3.392, 12.161], [7.562, 4.037, 3.487], [10.614, 5.236, 1.173], [10.844, 5.444, 9.918], [8.356, 0.29, 9.344], [2.354, 14.746, 12.503], [3.011, 8.55, 4.343], [3.169, 8.739, 7.892], [11.279, 1.887, 3.271], [10.676, 8.438, 12.313], [6.036, 6.947, 5.946], [8.561, 8.059, 3.197], [3.614, 0.929, 5.966], [0.531, 14.6, 8.605], [2.64, 4.488, 2.866], [1.32, 0.104, 1.561], [2.486, 6.305, 10.172], [12.584, 10.411, 9.204], [5.34, 11.844, 6.066], [2.684, 2.855, 9.282], [5.599, 0.171, 1.639], [2.177, 5.805, 14.286], [6.764, 11.639, 2.821], [9.207, 12.572, 12.01], [4.004, 8.756, 13.289], [12.147, 14.498, 9.8], [7.922, 5.866, 13.178], [13.285, 1.688, 6.929], [6.325, 5.667, 0.291], [15.042, 11.607, 14.319], [8.866, 8.881, 8.493], [9.05, 1.909, 14.951], [6.195, 15.082, 12.924], [2.718, 12.334, 3.002], [11.688, 13.237, 4.789], [9.654, 3.374, 6.915], [13.92, 13.957, 1.611], [5.995, 10.886, 10.111], [13.936, 5.036, 4.781], [13.728, 3.044, 10.093], [9.649, 2.007, 12.267], [14.208, 3.124, 1.36], [12.81, 4.533, 13.202], [7.089, 5.089, 9.374], [7.747, 9.859, 14.467], [14.964, 1.019, 4.811], [13.453, 0.637, 13.302], [4.191, 11.975, 14.536], [5.516, 2.748, 7.042]]}}, "structure_relaxed_by_dft": {"cubic_cell_side_angstrom": 15.119, "positions_angstrom": {"Si": [[0.702, 13.591, 10.913], [12.546, 8.228, 7.828], [5.985, 5.682, 11.682], [4.447, 7.429, 11.354], [4.47, 11.112, 1.748], [7.559, 2.526, 5.509], [1.313, 5.157, 12.008], [0.655, 1.432, 12.98], [12.033, 6.693, 4.516], [2.908, 3.709, 0.397], [2.818, 0.48, 8.397], [14.331, 6.162, 11.92], [10.232, 9.785, 14.362], [5.189, 8.615, 9.455], [6.525, 1.619, 14.889], [5.185, 3.531, 14.697], [6.862, 7.414, 8.307], [12.736, 9.74, 11.73], [0.193, 5.078, 2.651], [11.17, 1.627, 5.813], [4.514, 12.111, 8.435], [9.999, 14.696, 5.922], [0.904, 2.976, 11.221], [10.893, 7.288, 2.497], [13.601, 13.737, 11.74], [10.201, 5.846, 5.942], [13.015, 11.819, 12.957], [7.812, 12.127, 0.586], [10.837, 11.995, 13.868], [2.415, 11.103, 8.535], [10.538, 7.026, 7.996], [13.038, 5.3, 0.379], [13.026, 0.064, 3.6], [10.044, 14.773, 11.12], [13.399, 5.489, 9.916], [6.125, 13.636, 14.983], [8.155, 6.168, 4.771], [1.138, 2.178, 0.041], [3.083, 10.941, 5.052]], "Te": [[14.481, 6.644, 7.991], [1.456, 11.175, 10.867], [11.804, 9.308, 1.25], [4.668, 14.351, 9.563], [7.851, 0.161, 4.671], [14.721, 8.485, 12.715], [10.147, 13.089, 0.936], [9.173, 13.166, 7.748], [14.453, 7.138, 1.434], [1.046, 11.491, 6.445], [3.847, 8.678, 1.569], [12.48, 9.025, 5.435], [4.845, 3.458, 12.2], [7.541, 4.037, 3.477], [10.623, 5.228, 1.11], [10.853, 5.427, 9.925], [8.387, 0.202, 9.297], [2.298, 14.742, 12.494], [3.025, 8.527, 4.266], [3.193, 8.793, 7.903], [11.284, 1.93, 3.324], [10.649, 8.405, 12.316], [6.066, 6.974, 5.956], [8.59, 8.052, 3.171], [3.623, 1.012, 6.02], [0.503, 14.584, 8.574], [2.689, 4.525, 2.829], [1.325, 0.119, 1.565], [2.563, 6.244, 10.122], [12.628, 10.346, 9.223], [5.23, 11.928, 6.044], [2.626, 2.826, 9.308], [5.68, 0.234, 1.695], [2.168, 5.793, 14.305], [6.739, 11.677, 2.834], [9.148, 12.609, 12.067], [3.775, 8.875, 13.164], [12.153, 14.408, 9.789], [7.928, 5.927, 13.267], [13.404, 1.86, 6.92], [6.244, 5.722, 0.319], [15.002, 11.586, 14.377], [8.903, 8.876, 8.476], [9.075, 1.961, 14.859], [6.129, 0.046, 12.973], [2.667, 12.324, 3.009], [11.805, 13.295, 4.806], [9.649, 3.407, 6.935], [13.978, 13.949, 1.601], [6.002, 10.917, 10.1], [13.979, 5.004, 4.783], [13.703, 2.973, 10.167], [9.62, 1.991, 12.154], [14.2, 3.134, 1.335], [12.836, 4.519, 13.153], [7.123, 5.153, 9.457], [7.725, 9.867, 14.509], [15.025, 1.109, 4.725], [13.439, 0.572, 13.323], [4.255, 12.049, 14.543], [5.528, 2.796, 7.074]]}}, "run_times": ["melt and quench on a learned NEP in LAMMPS, and an anneal on PET-MAD-S 1.6, 6 runs (100 atoms): 604 to 713 s each on 4 vCPUs (AMD EPYC).", "r²SCAN+rVV10 relaxation in VASP, 6 runs (100 atoms): 422 to 816 s each on 16 vCPUs (AMD EPYC, Intel Xeon).", "r²SCAN response to a field in VASP, 4 runs (100 atoms): 1,151 to 1,958 s each on 16 vCPUs (AMD EPYC, Intel Xeon).", "r²SCAN+rVV10 force constants in VASP, 4 runs (100 atoms): 496 to 1,152 s each on 16 vCPUs (AMD EPYC, Intel Xeon).", "r²SCAN+rVV10 elastic constants in VASP, 6 runs (100 atoms): 764 to 1,088 s each on 16 vCPUs (AMD EPYC, Intel Xeon).", "HSE06 levels in VASP, 4 runs (100 atoms): 130 to 234 s each on 16 vCPUs (AMD EPYC, Intel Xeon).", "r²SCAN optical spectrum in VASP, 4 runs (100 atoms): 434 to 732 s each on 16 vCPUs (AMD EPYC, Intel Xeon)."]}